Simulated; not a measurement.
{"formula": "La8IrZn2", "space_group": "C2/m", "property": "relaxed structure and formation energy", "method": {"name": "r²SCAN", "program": "dft", "known_error": "On alloys and other crystals with few anions or none in our tests, it missed measured formation enthalpies by 0.05 eV per atom and volumes by 1.5% on average. Its competing phases and elements may have used any of our builds. Put on one zero, their energies agreed within 0.13 meV per atom in nine of ten, but about one magnetic run in fifty ended in another state."}, "notes": ["DFT took every step of the relaxation. No distortion of lower symmetry was looked for, except any that an order of spins or orbitals brings, so the crystal may be unstable against one.", "The values with spin–orbit coupling rest on a further run, with no atom moved. All the others leave it out.", "The hull is built from a list of measured and predicted phases of these elements, in the same method. Most of those were relaxed by a learned potential and then loosely by DFT, which in a few left the potential's cell as it was.", "In our tests the cohesive energies of 22 transition metals missed by 0.4 eV per atom on average, and a compound carries its elements' errors in proportion.", "The states at the Fermi level are averaged over about 0.1 eV.", "A label such as La1 counts that element's sites, in the structure's order.", "The formation energy is relative to double hcp La, fcc Ir and hcp Zn.", "Our list of phases has no other structure of this formula, so none was compared."], "caution": "Some of these results are doubtful; see the notes after them.", "structure": {"cell": {"a": 18.628, "b": 5.313, "c": 6.894, "beta": 100}, "sites": [["La", "4i", 0.0876, 0, 0.4262], ["La", "4i", 0.1561, 0, 0.9483], ["La", "4i", 0.2969, 0, 0.6885], ["La", "4i", 0.4711, 0, 0.2061], ["Ir", "2a", 0, 0, 0], ["Zn", "4i", 0.3033, 0, 0.253]], "relaxed_in": "r²SCAN", "before_relaxation": {"source": "a calculated one from the Alexandria database", "space_group": "C2/m", "cell": {"a": 18.58, "b": 5.286, "c": 6.972, "beta": 100.22}, "sites": [["La", "4i", 0.0894, 0, 0.4309], ["La", "4i", 0.1551, 0, 0.9546], ["La", "4i", 0.2973, 0, 0.6887], ["La", "4i", 0.4737, 0, 0.2126], ["Ir", "2a", 0, 0, 0], ["Zn", "4i", 0.3054, 0, 0.2564]]}}, "values": {"formation_energy_eV_per_atom": -0.287, "energy_above_hull_meV_per_atom": 40, "cohesive_energy_eV_per_atom": 4.06, "band_gap_eV": 0.0, "states_at_fermi_level_per_eV_per_atom": 0.84, "unenhanced_sommerfeld_coefficient_mJ_per_K2_per_mol_of_atoms": 1.99, "density_g_per_cm3": 7.09, "volume_Å3_per_atom": 30.54, "magnetic_order": "none", "formation_energy_with_spin_orbit_eV_per_atom": -0.282, "band_gap_with_spin_orbit_eV": 0.0, "states_at_fermi_level_with_spin_orbit_per_eV_per_atom": 0.85, "dimensions_of_bonding": 3, "is_polar": false, "nearest_neighbours_Å": {"La–Ir": 2.99, "La–Zn": 3.02}, "neighbours": {"La1": "1 Ir at 3.10 Å, 10 La at 3.58 to 4.00 Å and 2 Zn at 3.81 Å", "La2": "1 Ir at 2.99 Å, 3 Zn at 3.15 Å and 7 La at 3.42 to 3.73 Å", "La3": "4 Zn (1 at 3.02, 2 at 3.31 and 1 at 3.87 Å) and 8 La at 3.42 to 4.00 Å", "La4": "2 Ir at 3.10 Å, 1 Zn at 3.20 Å and 8 La (1 at 3.21 and 7 at 3.60 to 4.01 Å)", "Ir": "8 La (2 at 2.99 and 6 at 3.10 Å) [cube]", "Zn": "10 La (7 at 3.02 to 3.31 and 3 at 3.81 to 3.87 Å)"}, "lowest_mixture_of_other_formulas": [{"formula": "La2Zn", "space_group": "I4/mmm", "share_of_atoms": 0.545, "formation_energy_eV_per_atom": -0.242, "structure_is_by_analogy": true}, {"formula": "La3Ir", "space_group": "Pnma", "share_of_atoms": 0.364, "formation_energy_eV_per_atom": -0.535, "structure_is_from": "the Materials Project"}, {"formula": "La", "share_of_atoms": 0.091}], "energy_above_that_mixture_meV_per_atom": 40}, "notes_on_the_results": {"notes": ["Started from a learned potential's guess instead, DFT relaxes the crystal into another form, which isn't clearly lower.", "No lower state came from starting with parallel or opposed spins."]}, "run_times": {"relaxation_and_ground_state": ["The learned potential PET-MAD, first guess at the structure, which DFT may not use (11 atoms): 16 s on 4 vCPUs (AMD EPYC).", "r²SCAN single point, 8 runs (11 atoms): from 19 s (98 k-points, light settings) to 78 s (36 k-points, spin-polarised) on 4 vCPUs (AMD EPYC), summing to 4.5 min.", "r²SCAN single point, 35 runs: from 16 s (11 atoms, 135 k-points, spin-polarised, light settings) to 63 s (22 atoms, 60 k-points, spin-polarised, light settings) on 16 vCPUs (AMD EPYC), summing to 15 min.", "r²SCAN relaxation, 5 runs (11 atoms): from 24 s (120 k-points, 6 steps) to 50 s (48 k-points, spin-polarised, 4 steps) on 16 vCPUs (AMD EPYC), summing to 2.8 min.", "r²SCAN single point with band energies (11 atoms, 144 k-points, bands at 225 k-points): 31 s on 16 vCPUs (AMD EPYC).", "r²SCAN single point with density of states (11 atoms, 64 k-points, 512-point k-mesh for the density of states): 15 s on 16 vCPUs (AMD EPYC).", "r²SCAN+SOC single point with density of states (11 atoms, 64 k-points, 512-point k-mesh for the density of states): 79 s on 16 vCPUs (AMD EPYC).", "Together these used 5.6 vCPU-hours."]}}